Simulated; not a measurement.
{"material": "amorphous Si₈₁Al₁₀B₉ oxynitride with 75% N", "nominal_atomic_percent": {"Al": 4.19, "B": 3.77, "N": 43.56, "O": 14.52, "Si": 33.96}, "how_its_cells_were_made": "The learned potential PET-MAD-S 1.6 cooled 6 melts of about 99 atoms (starting temperature 4000 to 4400 K) at 110 to 120 K/ps, with its pressure corrected to DFT's, to 45% of their starting temperature, and then to 300 K in a few ps. VASP, in r²SCAN+rVV10 without spin, then relaxed each glass's atoms and volume at 0 K. Springs kept the hot anions from pairing. So fast a quench leaves more disorder than a real glass has, and the composition may really crystallise or unmix.", "cell": "Number 2 of 6. One cell's values scatter about the glass's.", "atoms_in_the_cell": {"Al": 4, "B": 4, "N": 42, "O": 15, "Si": 33}, "structure": {"method": "A learned potential's quench, last relaxed in r²SCAN+rVV10 by our DFT code.", "cubic_cell_side_angstrom": 10.302, "positions_angstrom": {"Al": [[6.92, 0.28, 0.33], [0.93, 5.01, 8.31], [6.44, 1.42, 7.54], [5.18, 1.24, 2.73]], "B": [[5.35, 8.75, 2.87], [9.13, 8.82, 0.73], [2.63, 5.11, 3.48], [6.9, 2.57, 4.67]], "N": [[2.31, 4.86, 9.65], [2.17, 8.55, 2.11], [8.0, 9.21, 0.01], [9.68, 6.23, 6.18], [1.36, 1.09, 0.57], [4.55, 9.85, 3.16], [3.6, 7.31, 10.26], [9.59, 5.38, 9.05], [0.72, 8.5, 6.39], [2.44, 1.54, 6.22], [7.34, 3.85, 5.32], [5.2, 9.75, 0.15], [5.66, 2.57, 3.97], [8.98, 7.83, 8.18], [3.23, 1.02, 8.85], [4.08, 1.69, 1.26], [0.67, 3.92, 6.63], [5.91, 3.24, 7.64], [2.77, 5.77, 2.15], [6.3, 5.07, 3.01], [9.94, 7.62, 0.71], [3.49, 4.25, 4.04], [0.49, 1.82, 8.31], [9.76, 9.67, 1.77], [0.3, 5.25, 1.43], [6.09, 1.58, 9.53], [0.12, 1.19, 5.46], [5.17, 0.61, 6.6], [8.5, 9.07, 5.29], [2.19, 1.05, 3.18], [8.27, 1.12, 7.21], [7.87, 1.52, 4.39], [10.23, 7.41, 3.56], [6.35, 7.31, 9.67], [5.66, 7.94, 5.85], [6.1, 4.57, 10.16], [2.25, 9.46, 4.7], [3.5, 9.17, 7.14], [9.3, 4.72, 3.93], [7.14, 5.68, 7.61], [1.56, 6.86, 8.23], [4.44, 6.13, 7.99]], "O": [[0.96, 9.52, 8.91], [6.9, 0.87, 2.02], [8.2, 3.1, 8.99], [1.29, 5.25, 4.11], [6.61, 8.55, 3.33], [8.09, 5.77, 1.17], [9.05, 1.15, 10.15], [5.27, 5.2, 5.63], [9.6, 1.88, 2.31], [4.85, 7.74, 1.95], [3.14, 6.98, 5.67], [7.6, 6.62, 4.71], [7.57, 3.21, 1.78], [1.96, 3.36, 1.74], [6.54, 9.24, 7.94]], "Si": [[8.81, 6.18, 7.72], [0.9, 2.22, 6.69], [3.55, 0.67, 7.16], [6.93, 4.68, 1.42], [2.98, 6.35, 9.0], [4.49, 0.96, 10.07], [0.04, 5.72, 3.04], [6.56, 3.21, 9.22], [8.03, 1.9, 2.7], [1.55, 0.74, 9.22], [8.79, 0.6, 5.6], [2.4, 8.43, 6.04], [5.25, 9.24, 6.89], [2.86, 9.74, 3.17], [0.42, 8.31, 2.15], [5.08, 8.12, 0.16], [9.1, 1.78, 8.6], [3.19, 7.29, 1.61], [9.83, 7.85, 5.31], [7.54, 8.39, 8.94], [0.48, 8.18, 8.08], [6.47, 4.43, 6.63], [1.68, 0.77, 4.83], [5.08, 4.19, 3.94], [1.91, 4.77, 0.99], [10.08, 0.89, 1.13], [0.05, 4.86, 5.38], [7.08, 8.14, 4.84], [5.95, 5.86, 8.91], [7.65, 5.11, 4.16], [2.44, 1.84, 1.69], [9.52, 5.98, 0.34], [4.59, 6.59, 6.3]]}}, "density": {"method": "The volume that VASP's r²SCAN+rVV10 gave after the learned potential's quench.", "known_error": "It was 4% from the measured density (root mean square) in 45 oxide glasses and dense films.", "g_per_cm3": 2.9}, "thermal_conductivity": {"method": "Calculated by the harmonic theory of Allen and Feldman, in r²SCAN+rVV10 without spin, by our plane-wave PAW DFT code. That relaxed the cell's atoms again at its volume, to 0.003 eV/Å, and found its force constants by perturbation theory, at 500 eV and Γ. They were interpolated to 4×4×4 wavevectors, with the long-ranged forces of the Born charges. A mode's diffusivity sums its couplings to the others by the heat flux, and we gave that sum's delta function a Gaussian's standard deviation of 1.9 meV, which is four spacings of the lower half of the modes. The modes have Bose–Einstein statistics, and the structure is frozen at every temperature. Anharmonicity, the long free paths of sound waves, any electrons' heat and a film's interfaces are left out.", "known_error": "It usually reads low, and it failed its check on films. For about 55 bulk oxide glasses at room temperature, it gave a median 0.8 of the measured value, and 0.65 to 1.1 for eight in ten. About a quarter of those were measured as diffusivities, which we multiplied by our own heat capacities. For 19 oxide and nitride films the median was 0.8 too, but that range was 0.5 to 1.6, and it predicted the changes between one laboratory's films no better than assuming none. In–Zn and In–Ga–Zn oxides read 0.45 to 0.75, and no oxide of Hf or Zr could be checked. Other temperatures are nearly unchecked, and the cold values can be much lower still, as Si₃N₄'s was at 100 K.", "cautions": ["Some of these results are doubtful; see the notes after them."], "at_300_k_w_per_m_k": 1.28, "along_x_y_and_z_at_300_k_w_per_m_k": [1.42, 1.12, 1.3], "by_temperature_w_per_m_k": {"100 K": 0.473, "150 K": 0.76, "200 K": 0.982, "250 K": 1.15, "300 K": 1.28, "400 K": 1.45, "500 K": 1.56, "600 K": 1.63}, "notes_on_the_results": {"cautions": ["In this cell, halving or doubling the Gaussian changes the value at 100 K by 16%."]}}, "dielectric_response": {"method": "Perturbation theory in r²SCAN+rVV10 by our DFT code, on a shifted 2×2×2 mesh, with the ions' part from the harmonic modes at Γ. One soft mode can dominate that part in a cell.", "known_error": "These weren't themselves checked against measurements. In 356 oxide cells both constants were a median 2% above those of a method in VASP, whose static constant erred by about 25% against measured oxides. That one was 1.6 to 1.8 times too high for five of nine films with much La or Zr, and only 0.4 to 0.6 of the four highest measured constants, those of Nb₂O₅, SrTa₂O₆, LaLuO₃ and a bismuth borate.", "electronic_dielectric_constant": 3.61, "static_dielectric_constant": 7.33, "mean_born_charges_e": {"Al": 2.77, "B": 2.12, "N": -2.31, "O": -2.02, "Si": 3.26}}, "run_times": ["r²SCAN+rVV10 relaxation, perturbation theory with a field and Allen–Feldman sums in our DFT code (98 atoms): 393 s on 16 vCPUs (AMD EPYC)."]}